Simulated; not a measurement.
{"formula": "C8H7NO2S", "space_group": "P2_1/c", "property": "orbital make-up of the electronic states", "method": {"name": "r²SCAN+rVV10, with Löwdin's projections of the states", "program": "our DFT code", "known_error": "In our tests on 61 crystals, our DFT code and VASP agreed within 0.05 eV on a centre and 1 point on a share nine times in ten, but another choice of orbitals often changes a share by 10 to 60% of itself, and typically moves a centre by 0.1 eV, or by 0.3 for an early metal's d and 0.7 for a metal's p."}, "notes": ["Our DFT code projects the states on free atoms' orbitals, made orthogonal by Löwdin's method, and our own script averages over energy, so counts and shares are approximate.", "A shell's centre is the mean energy of the middle 80% of its filled states, over all its element's atoms, and its marks are the means around their 10% and 90% points. Its count includes its share of the bonds, so a formally empty shell has one too.", "Energies are from the valence-band top, and states are counted down to −12 eV. A shell may have gaps between its marks, so its centre is a mean and needn't be a level. Weight in a distant band can pull a mark far out, and the centre too.", "The shares of the highest filled and the lowest empty state are means over any states that are degenerate with them. Those within 0.3 eV can differ, since a flatter band nearby can outweigh that state.", "The rest of the states lies in shells that aren't named, such as most elements' outer s, or in no orbital, as between the atoms.", "The remaining notes are on the crystal's structure and ground state.", "In a crystal of molecules, the gap in r²SCAN+rVV10 was typically 35 to 45% narrower than by G₀W₀ in our tests."], "caution": "Some of these results are doubtful; see the notes after them.", "values": {"filled_shells": {"C 2p": {"electrons_per_atom": 2.9, "centre_eV": -3.77, "lower_mark_eV": -8.5, "upper_mark_eV": -0.4}, "H 1s": {"electrons_per_atom": 0.7, "centre_eV": -4.62, "lower_mark_eV": -9.6, "upper_mark_eV": -2.0}, "O 2p": {"electrons_per_atom": 4.7, "centre_eV": -3.22, "lower_mark_eV": -6.7, "upper_mark_eV": -1.7}, "N 2p": {"electrons_per_atom": 3.4, "centre_eV": -3.09, "lower_mark_eV": -4.1, "upper_mark_eV": -1.9}, "S 3p": {"electrons_per_atom": 1.6, "centre_eV": -7.58, "lower_mark_eV": -10.8, "upper_mark_eV": -4.0}}, "shares_within_0.3_eV_of_the_valence_band_top_percent": {"C 2p": 90, "H 1s": 5, "O 2p": 2, "N 2p": 2, "the rest": 1}, "shares_within_0.3_eV_of_the_conduction_band_bottom_percent": {"C 2p": 57, "N 2p": 17, "S 3p": 8, "O 2p": 4, "H 1s": 2, "the rest": 12}, "shares_of_the_highest_filled_state_percent": {"C 2p": 90, "H 1s": 5, "O 2p": 2, "N 2p": 1, "the rest": 1}, "shares_of_the_lowest_empty_state_percent": {"C 2p": 59, "N 2p": 13, "S 3p": 9, "O 2p": 4, "H 1s": 2, "the rest": 12}}, "structure": {"cell": {"a": 6.315, "b": 15.277, "c": 8.261, "beta": 93.64}, "sites": [["C", "4e", 0.0151, 0.1492, 0.4032], ["C", "4e", 0.0481, 0.1951, 0.9037], ["C", "4e", 0.1307, 0.2229, 0.3682], ["C", "4e", 0.1448, 0.6857, 0.5242], ["C", "4e", 0.179, 0.6561, 0.0251], ["C", "4e", 0.2563, 0.7394, 0.989], ["C", "4e", 0.2999, 0.5759, 0.9855], ["C", "4e", 0.3377, 0.0837, 0.0448], ["H", "4e", 0.0746, 0.0851, 0.373], ["H", "4e", 0.204, 0.6212, 0.4963], ["H", "4e", 0.2808, 0.2176, 0.3125], ["H", "4e", 0.2535, 0.5205, 0.0583], ["H", "4e", 0.2715, 0.5593, 0.8572], ["H", "4e", 0.4058, 0.7449, 0.9318], ["H", "4e", 0.4698, 0.5861, 0.0065], ["O", "4e", 0.0598, 0.0283, 0.8307], ["O", "4e", 0.3527, 0.1258, 0.7492], ["N", "4e", 0.4397, 0.0739, 0.1646], ["S", "4e", 0.1934, 0.1033, 0.8579]], "relaxed_in": "r²SCAN+rVV10", "starting_structure": "a measured one from the Crystallography Open Database"}, "ground_state": {"method": "r²SCAN+rVV10", "program": "our DFT code", "energy_above_hull_meV_per_atom": 331, "magnetic_order": "none"}, "notes_on_the_results": {"notes": ["What a shell has below the lowest energy that is counted, as in the 2s bands of N, O and F, is left out, so its count can be short. That limit may run through a band here, so the marks and centres of S 3p may depend on it.", "The remaining notes are on the crystal's structure and ground state.", "Its volume ends 6% smaller than in the measured structure from which it began. The calculation leaves out thermal and zero-point expansion."]}, "run_times": {"this_property": ["Our DFT code, r²SCAN+rVV10 single point with density of states (76 atoms, 36 k-points, 252-point k-mesh for the density of states): 3.1 min on 16 vCPUs (AMD EPYC)."]}}